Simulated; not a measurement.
{"formula": "MnSb3(PO4)6", "space_group": "P1", "property": "orbital make-up of the electronic states", "method": {"name": "r²SCAN+U (U = 1.7 eV on Mn), with Löwdin's projections of the states", "program": "our DFT code", "known_error": "In our tests on eleven compounds of Cr to Ni, VASP's U, which acts on other orbitals than our DFT code's, gave the d states 1 to 9 points more of the valence edge, in one made the lowest empty state another band's, and moved the d states' centre up by up to 0.4 eV and the anion's p down by up to 0.6 in the five where those were compared, while another choice of orbitals often changes a share by 10 to 60% of itself."}, "notes": ["Our DFT code projects the states on free atoms' orbitals, made orthogonal by Löwdin's method, and our own script averages over energy, so counts and shares are approximate.", "A shell's centre is the mean energy of the middle 80% of its filled states, over all its element's atoms, and its marks are the means around their 10% and 90% points. Its count includes its share of the bonds, so a formally empty shell has one too.", "Energies are from the valence-band top, and states are counted down to −12 eV, or −17 for Sb 5s. A shell may have gaps between its marks, so its centre is a mean and needn't be a level. Weight in a distant band can pull a mark far out, and the centre too.", "The U lowers the filled states of the shell that it acts on and raises the empty ones, so these figures depend on its size.", "The shares of the highest filled and the lowest empty state are means over any states that are degenerate with them. Those within 0.3 eV can differ, since a flatter band nearby can outweigh that state.", "The rest of the states lies in shells that aren't named, such as most elements' outer s, or in no orbital, as between the atoms. Most metals' empty p shells aren't projected on, so their neighbours' counts and shares take in part of that weight.", "These states are calculated without spin–orbit coupling, which would split Sb 5p.", "The remaining notes are on the crystal's structure and ground state.", "In our tests on oxides, the gap in r²SCAN with a U missed measured ones by 0.5 eV on average, and was about as often too wide as too narrow.", "r²SCAN+U can choose the wrong magnetic order, or give one to a crystal that really has none.", "With a U, an order of the d orbitals can distort a crystal far more than it really does."], "caution": "Some of these results are doubtful; see the notes after them.", "values": {"filled_shells": {"Mn 3d": {"electrons_per_atom": 4.8, "centre_eV": -3.66, "lower_mark_eV": -6.5, "upper_mark_eV": -0.8}, "Sb 5s": {"electrons_per_atom": 0.6, "centre_eV": -11.56, "lower_mark_eV": -12.7, "upper_mark_eV": -6.4}, "Sb 5p": {"electrons_per_atom": 1.1, "centre_eV": -8.14, "lower_mark_eV": -10.3, "upper_mark_eV": -4.2}, "P 3p": {"electrons_per_atom": 1.0, "centre_eV": -6.45, "lower_mark_eV": -9.0, "upper_mark_eV": -3.4}, "O 2p": {"electrons_per_atom": 5.0, "centre_eV": -4.09, "lower_mark_eV": -8.3, "upper_mark_eV": -1.7}}, "shares_within_0.3_eV_of_the_valence_band_top_percent": {"O 2p": 47, "Mn 3d": 44, "P 3p": 2, "the rest": 7}, "shares_within_0.3_eV_of_the_conduction_band_bottom_percent": {"Mn 3d": 60, "O 2p": 28, "P 3p": 2, "the rest": 10}, "shares_of_the_highest_filled_state_percent": {"O 2p": 48, "Mn 3d": 44, "P 3p": 2, "the rest": 7}, "shares_of_the_lowest_empty_state_percent": {"Mn 3d": 59, "O 2p": 28, "P 3p": 2, "Sb 5s": 1, "the rest": 11}, "other_spins_edge_below_the_valence_band_top_eV": 1.21, "other_spins_edge_above_the_conduction_band_bottom_eV": 1.01, "top_and_bottom_have_opposite_spins": false}, "structure": {"cell": {"a": 8.253, "b": 8.299, "c": 8.8, "alpha": 62.09, "beta": 89.97, "gamma": 60.62}, "sites": [["Mn", "1a", 0, 0, 0], ["Sb", "1a", 0.2098, 0.5802, 0.6294], ["Sb", "1a", 0.4932, 0.0098, 0.4859], ["Sb", "1a", 0.7017, 0.5938, 0.1119], ["P", "1a", 0.0991, 0.0843, 0.2974], ["P", "1a", 0.3153, 0.0802, 0.8133], ["P", "1a", 0.386, 0.5055, 0.3069], ["P", "1a", 0.5989, 0.514, 0.8068], ["P", "1a", 0.8166, 0.8005, 0.3028], ["P", "1a", 0.8922, 0.7933, 0.813], ["O", "1a", 0.0935, 0.672, 0.7904], ["O", "1a", 0.1304, 0.0386, 0.1496], ["O", "1a", 0.1377, 0.885, 0.4779], ["O", "1a", 0.1757, 0.0106, 0.8551], ["O", "1a", 0.195, 0.6576, 0.1671], ["O", "1a", 0.2357, 0.3023, 0.7931], ["O", "1a", 0.2398, 0.147, 0.3253], ["O", "1a", 0.3453, 0.1109, 0.6306], ["O", "1a", 0.3734, 0.479, 0.4925], ["O", "1a", 0.4565, 0.448, 0.7944], ["O", "1a", 0.4884, 0.2739, 0.3373], ["O", "1a", 0.5164, 0.917, 0.9602], ["O", "1a", 0.5233, 0.7293, 0.6225], ["O", "1a", 0.5355, 0.5711, 0.2669], ["O", "1a", 0.559, 0.5715, 0.954], ["O", "1a", 0.6146, 0.9125, 0.3289], ["O", "1a", 0.7393, 0.904, 0.637], ["O", "1a", 0.8039, 0.3441, 0.8451], ["O", "1a", 0.8349, 0.6287, 0.2656], ["O", "1a", 0.836, 0.9745, 0.1562], ["O", "1a", 0.8671, 0.9613, 0.8509], ["O", "1a", 0.8787, 0.6087, 0.9656], ["O", "1a", 0.8901, 0.2734, 0.2588], ["O", "1a", 0.9721, 0.6595, 0.4864]], "relaxed_in": "r²SCAN+U (U = 1.7 eV on Mn)", "starting_structure": "a calculated one from the Materials Project"}, "ground_state": {"method": "r²SCAN+U", "program": "our DFT code", "energy_above_hull_meV_per_atom": 0, "magnetic_order": "ferromagnetic", "kind_of_order_is_decided_in_this_method": false}, "notes_on_the_results": {"notes": ["What a shell has below the lowest energy that is counted, as in the 2s bands of N, O and F, is left out, so its count can be short. That limit may run through a band here, so the marks and centres of Sb 5p may depend on it.", "The remaining notes are on the crystal's structure and ground state.", "The crystal's relaxation began in space group R3 with 34 atoms in the primitive cell, and didn't keep that symmetry.", "The magnetic order is undecided, since the lowest states are too close to rank with confidence. The spins lie 8.3 Å or more apart and hardly couple, so they would be paramagnetic at all but the lowest temperatures.", "The electrons with a U may settle in several states, and this is the lowest that a search found in this cell."]}, "run_times": {"this_property": ["Our DFT code, r²SCAN+U single point with density of states (34 atoms, 4×4×4 k-mesh, 576-point k-mesh for the density of states, spin-polarised): 13 min on 16 vCPUs (AMD EPYC)."]}}